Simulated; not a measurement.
{"formula": "Pt2CuZn3", "space_group": "P-3m1", "property": "orbital make-up of the electronic states", "method": {"name": "r²SCAN, with Löwdin's projections of the states", "program": "our DFT code", "known_error": "In our tests on 61 crystals, our DFT code and VASP agreed within 0.05 eV on a centre and 1 point on a share nine times in ten, but another choice of orbitals often changes a share by 10 to 60% of itself, and typically moves a centre by 0.1 eV, or by 0.3 for an early metal's d and 0.7 for a metal's p."}, "notes": ["Our DFT code projects the states on free atoms' orbitals, made orthogonal by Löwdin's method, and our own script averages over energy, so counts and shares are approximate.", "A shell's centre is the mean energy of the middle 80% of its filled states, over all its element's atoms, and its marks are the means around their 10% and 90% points. Its count includes its share of the bonds, so a formally empty shell has one too.", "In our tests against measurement (in arXiv:1505.05245 and arXiv:2007.11150), r²SCAN put the d states of Zn and Cd 1.6 to 3.2 eV too high.", "Energies are from the Fermi level, and states are counted down to −12 eV, or −17 for Zn 3d. A shell may have gaps between its marks, so its centre is a mean and needn't be a level. Weight in a distant band can pull a mark far out, and the centre too.", "Densities of states are of both spins, and are converged to about 5%, except beside narrow peaks and in dips. Those at the Fermi level are averaged over about 0.1 eV, so beside a steep edge they take in its tail.", "These states are calculated without spin–orbit coupling, which would split Pt 5d."], "caution": "Some of these results are doubtful; see the notes after them.", "structure": {"cell": {"a": 4.262, "c": 10.454}, "sites": [["Pt", "1a", 0, 0, 0], ["Pt", "1b", 0, 0, 0.5], ["Pt", "2d", "1/3", "2/3", 0.172], ["Cu", "2d", "1/3", "2/3", 0.6679], ["Zn", "2c", 0, 0, 0.2532], ["Zn", "2d", "1/3", "2/3", 0.4189], ["Zn", "2d", "1/3", "2/3", 0.9146]], "relaxed_in": "r²SCAN", "starting_structure": "a calculated one from the Alexandria database"}, "values": {"filled_shells": {"Pt 5d": {"electrons_per_atom": 9.4, "centre_eV": -3.58, "lower_mark_eV": -6.4, "upper_mark_eV": -1.9}, "Cu 3d": {"electrons_per_atom": 9.8, "centre_eV": -3.13, "lower_mark_eV": -4.4, "upper_mark_eV": -2.3}, "Zn 3d": {"electrons_per_atom": 10.0, "centre_eV": -7.6, "lower_mark_eV": -8.0, "upper_mark_eV": -6.6}}, "states_at_the_fermi_level_per_eV_per_atom": 0.31, "mean_states_per_eV_per_atom_in_ranges_from_the_fermi_level": {"−1.5 to 0 eV": 0.28, "−0.3 to 0 eV": 0.28, "0 to 0.3 eV": 0.28, "0 to 1.5 eV": 0.26}, "shares_at_the_fermi_level_percent": {"Pt 5d": 29, "Cu 3d": 5, "Zn 3d": 1, "the rest": 64}, "states_at_the_fermi_level_per_eV_per_atom_of_its_element": {"Pt 5d": 0.27, "Cu 3d": 0.093, "Zn 3d": 0.009}}, "ground_state": {"method": "r²SCAN", "program": "our DFT code", "energy_above_hull_meV_per_atom": 30, "magnetic_order": "none"}, "notes_on_the_results": {"notes": ["Within 1.5 eV of the Fermi level the density of states, per eV and atom and averaged over about 0.1 eV, is highest (0.36) at the lower end of that range. Within 1.5 eV of the Fermi level it is lowest (0.19) at −1.25 eV.", "The rest of the states lies in shells that aren't named, such as most elements' outer s, or in no orbital, as between the atoms. At the Fermi level it is so large that the named shells are a poor description. Most metals' empty p shells aren't projected on, so their neighbours' counts and shares take in part of that weight."]}, "run_times": {"this_property": ["Our DFT code, r²SCAN single point with density of states (12 atoms, 400 k-points, 2,268-point k-mesh for the density of states): 25 s on 16 vCPUs (AMD EPYC)."]}}